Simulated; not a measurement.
{"formula": "Co3Ga4", "space_group": "C2/m", "property": "plasma frequency and Fermi velocity", "method": {"name": "r²SCAN", "program": "The DFT code and BoltzTraP2 26.3.1", "known_error": "In our tests on 28 metals, its plasma frequencies missed the measured ones by 13% in the median and were mostly too high, most of all in the magnets Fe and FeSn, at 1.7 and 2.6 times the measured."}, "notes": ["BoltzTraP2 interpolated the bands from 1628 irreducible k-points. The sums over the Fermi surface are at 300 K, without spin–orbit coupling. The plasma frequency is Drude's, unscreened. All electrons are taken to have one mean free path λ, which isn't calculated. Correlations that make electrons heavier are left out.", "These are the figures of the magnetic order that is given, and can change much with that order.", "The remaining notes are on the crystal's structure and ground state.", "r²SCAN puts the magnetic metals Cr, Fe and Co too low in energy beside many of their compounds, so one that has been made can seem unstable, most of all where that element is among its competing phases.", "r²SCAN can give a metal moments that are too large, or that the real one lacks, and can choose the wrong order."], "structure": {"cell": {"a": 9.783, "b": 7.566, "c": 7.775, "beta": 106.39}, "sites": [["Co", "2a", 0, 0, 0], ["Co", "4i", 0.2287, 0, 0.6192], ["Co", "4i", 0.5077, 0, 0.3212], ["Co", "8j", 0.1429, 0.1971, 0.8568], ["Ga", "4i", 0.028, 0, 0.3398], ["Ga", "4i", 0.282, 0, 0.0865], ["Ga", "8j", 0.1058, 0.2933, 0.1559], ["Ga", "8j", 0.1488, 0.3122, 0.5642]], "relaxed_in": "r²SCAN", "starting_structure": "a guess, made by putting other elements into another crystal's structure, and relaxing or resizing it with learned potentials"}, "values": {"plasma_frequency_eV": 2.67, "rms_fermi_velocity_1e5_m_per_s": 4.03, "resistivity_times_mean_free_path_1e-16_ohm_m2": 34.9, "lowest_plasma_frequency_eV": 2.33, "highest_plasma_frequency_eV": 2.85, "resistivity_times_mean_free_path_along_best_axis_1e-16_ohm_m2": 31.4, "resistivity_times_mean_free_path_along_worst_axis_1e-16_ohm_m2": 44.2, "spin_polarisation_of_current_percent": 93}, "ground_state": {"method": "r²SCAN", "program": "dft", "energy_above_hull_meV_per_atom": 34, "magnetic_order": "ferromagnetic"}, "notes_on_the_results": {"notes": ["The plasma frequency is 2.85 eV along b, 2.81 at 11° from [10−1] and 2.33 at 21° from the normal to the ab plane, with a root mean square of 2.67.", "The resistivity times λ is 31.4 × 10⁻¹⁶ Ω m² at 11° from [10−1], 31.7 along b and 44.2 at 21° from the normal to the ab plane, with a harmonic mean of 34.9.", "The mean plasma frequency is 2.62 eV for the majority spin and 0.51 eV for the minority spin, which add in squares. In these sums the two spins have 0.12 and 0.10 states per eV and atom, with root-mean-square velocities of 5.35 and 1.15 × 10⁵ m/s. With one relaxation time, the current's spin polarisation is 93%, in favour of the majority spin."]}, "run_times": {"this_property": ["r²SCAN single point with band energies, 12 runs (21 atoms, 384 k-points, spin-polarised): from 70 s (bands at 72 k-points) to 3.1 min (bands at 320 k-points) on 16 vCPUs (AMD EPYC), summing to 26 min.", "BoltzTraP2, band interpolation and Boltzmann transport, 4 runs (21 atoms): from 9 s (16 bands, 72 irreducible k-points) to 24 s (17 bands, 1,628 irreducible k-points) on 4 vCPUs (AMD EPYC), summing to 54 s.", "Together these used 7.0 vCPU-hours."]}}